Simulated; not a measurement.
{"molecule": "SbHBr", "what": "The cross section and rate for the ionisation of bromohydridoantimony by electrons, with its polarisability, in the gas", "formula": "HBrSb", "about": "Each species is calculated as one molecule in vacuum, in its lowest form found. Molecules are chosen to fill series, and some have never been made.", "series": ["The ions of MHBr, in the gas", "The ions of SbBrX, in the gas", "The ions of SbHX, in the gas", "The ions of SbHₙBr, in the gas", "The ions of SbH₂₋ₙBrₙ, in the gas", "The ions of SbHBrₙ, in the gas"], "method": {"structure": "The lowest form found of the neutral, a doublet, from starts that the learned potential OrbMol-v2 proposed. It was relaxed in ωB97X-D3(BJ), in PySCF.", "cross_section": "The binary-encounter-Bethe (BEB) model of Kim and Rudd (Phys. Rev. A 50, 3954), a formula with no fitted constant, on the binding and kinetic energies of Hartree–Fock orbitals from PySCF 2.15.1. Those are in def2-TZVP. The level with the largest share (92%) of the orbital that ωB97X-D3(BJ)'s ion lacks is moved to ωB97M-V's vertical ionisation energy, as is any that lies above that, and the others keep Hartree–Fock's energies, which are often too deep. The rates depend strongly on those levels, so they're rougher than the peak. It's the total over all the ions that a collision gives, but leaves out excitation followed by autoionisation. Orbitals of like energies are listed together. Atoms beyond Ne have that basis uncontracted, and SBKJC core potentials, after Huo and Kim (Chem. Phys. Lett. 319, 576). Ionisation from those cores is left out.", "on_G₀W₀'s_levels": "The same sum, on ωB97X-D3(BJ)'s orbitals in that basis, with their binding energies from PySCF's G₀W₀ (density-fitted, by analytic continuation), and with no level moved. Each estimates a band of the photoelectron spectrum, without spin–orbit coupling, though beyond about 20 eV a real band often breaks up into satellites. Levels that DFT puts deeper than 40 eV only keep DFT's energies, and are marked so. A level's make-up is Löwdin's, in the free atoms' orbitals. Each spin has levels of its own, which only roughly stand for the ion's multiplets.", "dipole_and_polarisability": "ωB97M-V without its VV10 term, in PySCF, with all electrons in x2c-TZVPPall and diffuse functions. The polarisability is the electronic part alone, from the dipole in small static fields."}, "checks_against_measurements": ["On 13 measured peak cross sections of main-group molecules (etchants, CO2 and halides of Si, Ga, Ge and Sn), BEB on Hartree–Fock's levels is off by a mean of 1.54 Å² (20.6%), and it misses the limits that were set beforehand (20% in values, 50% in their differences, and 85% of those with the right sign). Its mean signed error is -9.8%, and its largest is 3.71 Å². Its differences between related molecules are 38% off, and 10 of the 11 that are clearly not zero have the right sign. On those 13, BEB on G₀W₀'s levels is off by 22.7%, and misses the limits too. On 7 more (alcohols, oxides of nitrogen and C2H2), which are too few to judge, the two are off by 12.5% and 20.6%, or 16.1% and 19.5% with a rough value for SiMe4.", "The rates, and the cross sections away from the peak, aren't checked.", "On 240 measured photoelectron bands up to 20 eV, of 50 small closed-shell molecules with no metal (matched in order), G₀W₀ is off by a mean of 0.24 eV (1.6%) and at most 1.0 eV, which passes the limit of 3% that was set beforehand. On 58 measured first bands of closed shells, many with heavy atoms, G₀W₀ is off by a mean of 0.15 eV (1.3%) and at most 0.5 eV, which passes the limit of 3% that was set beforehand. Radicals' aren't checked.", "On 16 measured polarisabilities (of hydrides, halides, three metallocenes and OsO4), ωB97M-V is off by a mean of 0.31 Å³ (3.6%), which passes the limit of 6% that was set beforehand, as do its trends. It had no case like this one, so this counts as unchecked."], "vertical_ionisation_energy_eV": {"ωB97M-V": 8.41, "PBE0-D3(BJ)": 8.39, "r²SCAN-D4": 8.44, "B2GP-PLYP-D3(BJ)": 8.31, "CCSD(T)": 8.3}, "Hartree–Fock_orbitals_[binding_eV,kinetic_eV,electrons]": [[8.9, 12.6, 1, "moved to the ionisation energy"], [10.2, 14.9, 1], [10.5, 15.9, 1], [11.3, 16.7, 1], [11.8, 15.7, 2], [12.1, 15.4, 1], [13.1, 14.3, 2], [18.7, 9.6, 1], [20.2, 9.1, 1], [27.9, 12.5, 2]], "BEB_cross_section_Å²": {"10 eV": 0.264, "12 eV": 0.937, "15 eV": 2.73, "20 eV": 5.14, "30 eV": 7.85, "50 eV": 9.31, "70 eV": 9.15, "100 eV": 8.35, "200 eV": 6.04, "500 eV": 3.3, "1000 eV": 1.94}, "its_peak": {"eV": 55, "Å²": 9.34}, "BEB_rate_coefficient_for_Maxwellian_electrons_m³_per_s": {"kT = 2 eV": {"value": 5.2e-16, "with_the_methods'_highest_and_lowest_ionisation_energies": [5.1e-16, 5.4e-16]}, "kT = 3 eV": {"value": 3.5e-15, "with_the_methods'_highest_and_lowest_ionisation_energies": [3.5e-15, 3.6e-15]}, "kT = 5 eV": {"value": 1.9e-14, "with_the_methods'_highest_and_lowest_ionisation_energies": [1.9e-14, 2e-14]}, "kT = 10 eV": {"value": 8.3e-14, "with_the_methods'_highest_and_lowest_ionisation_energies": [8.3e-14, 8.4e-14]}}, "on_G₀W₀'s_levels": {"G₀W₀_levels_[binding_eV,kinetic_eV,electrons,make-up]": [[8.5, 12.6, 1, "80% Sb 5p"], [10.1, 16.0, 1, "50% Br 4p, 24% Sb 5p"], [10.3, 16.7, 1, "59% Br 4p"], [10.9, 16.6, 1, "92% Br 4p"], [11.4, 15.3, 3, "70% Br 4p, 22% Sb 5p"], [12.6, 14.5, 2, "43% Br 4p, 30% Sb 5p"], [17.5, 9.6, 1, "62% Sb 5s"], [18.3, 9.4, 1, "67% Sb 5s"], [24.0, 12.6, 2, "86% Br 4s"]], "BEB_cross_section_Å²": {"10 eV": 0.248, "12 eV": 1.09, "15 eV": 3.04, "20 eV": 5.6, "30 eV": 8.48, "50 eV": 9.97, "70 eV": 9.75, "100 eV": 8.86, "200 eV": 6.38, "500 eV": 3.47, "1000 eV": 2.04}, "its_peak": {"eV": 54, "Å²": 9.99}, "BEB_rate_coefficient_for_Maxwellian_electrons_m³_per_s": {"kT = 2 eV": 5.6e-16, "kT = 3 eV": 3.9e-15, "kT = 5 eV": 2.1e-14, "kT = 10 eV": 9e-14}, "agreement": "Its first level, at 8.47 eV, is within 1% of ωB97M-V's vertical ionisation energy without its spin–orbit shift. Its peak is 7% above that on Hartree–Fock's levels, and its rate at kT = 3 eV is 10% above theirs."}, "in_ωB97M-V": {"dipole_moment_D": 2.03, "mean_polarisability_Å³": 9.82}, "atoms_in_ωB97X-D3(BJ)_Å": "Sb 0.000 0.000 0.000; H 0.739 -1.398 0.638; Br -2.238 -0.613 0.869", "run_times": ["ωB97X-D3(BJ) relaxations of a neutral species, with its vibrations, and its single points in four functionals and with spin–orbit coupling, and its ions at that structure, its Hartree–Fock orbitals and its dipole in small fields, in PySCF (3 atoms): 388 s on 4 vCPUs (AMD EPYC).", "ωB97X-D3(BJ) single points of a neutral and its cation, with the neutral's Hartree–Fock orbitals and G0W0 levels, in PySCF (3 atoms): 30 s on 4 vCPUs (AMD EPYC)."]}